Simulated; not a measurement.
{"formula": "NiSe2", "space_group": "Pa-3", "property": "band gap and magnetic moments under pressure", "method": {"name": "r²SCAN, from cells of slightly less and more volume with the shape and atoms relaxed, at 0 K", "program": "dft", "known_error": "In our tests of r²SCAN on nine mostly stiff crystals without moments, the gap's dE/d ln V was on average 1.0 eV from the measured one and its dE/dP 7 meV per GPa, though a soft crystal's error per GPa can be many times that, and those tests say nothing of a magnet's slopes."}, "notes": ["The remaining notes are on the crystal's structure and ground state.", "r²SCAN's large moments can open a gap in a chalcogenide or pnictide of Fe, Co or Ni that is really a metal, as FeSe is, though a real gap may also be over twice as wide.", "r²SCAN can choose the wrong magnetic order, or give one to a crystal that really has none."], "caution": "The crystal's structure or ground state is in some doubt; see the notes after the results.", "structure": {"cell": {"a": 6.034}, "sites": [["Ni", "4a", 0, 0, 0], ["Se", "8c", 0.3861, 0.3861, 0.3861]], "relaxed_in": "r²SCAN", "starting_structure": "a measured one from the Crystallography Open Database"}, "values": {"gap_slope_with_pressure_meV_per_GPa": -29.5, "gap_slope_with_log_volume_eV": 2.26, "least_direct_gap_slope_with_log_volume_eV": 4.34, "log_moment_slope_with_log_volume": 0.74, "hydrostatic_bulk_modulus_GPa": 76.6}, "ground_state": {"method": "r²SCAN", "program": "dft", "energy_above_hull_meV_per_atom": 0, "band_gap_eV": 0.4, "magnetic_order": "antiferromagnetic"}, "notes_on_the_results": {"notes": ["With 1% less and more volume (steps of 0.01 in ln V), and the shape and atoms relaxed, in the same magnetic order, the pressure changes by +0.78 and −0.75 GPa, which is a bulk modulus of 76.6 GPa.", "The r²SCAN gap changes by −23 meV when squeezed and by +22 meV when stretched, so dE/d ln V is 2.26 eV and dE/dP is −29.5 meV per GPa.", "The least direct gap changes by −45 meV when squeezed and by +42 meV when stretched, so its dE/d ln V is 4.34 eV and its dE/dP is −56.7 meV per GPa.", "The integral of the spin density's size, which is 0.52 μB per atom, changes by −0.76% when squeezed and by +0.72% when stretched, so d ln m/d ln V is 0.74.", "The remaining notes are on the crystal's structure and ground state.", "In its magnetic order, a distortion strains the crystal by up to 0.2% and shifts atoms by up to 0.02 Å, which is averaged out in the structure that is given."]}, "run_times": {"this_property": ["r²SCAN relaxation in a fixed cell, 6 runs (24 atoms, 100 k-points, spin-polarised): from 79 s (1 step) to 2.2 min (4 steps) on 16 vCPUs (AMD EPYC), summing to 11 min.", "r²SCAN single point with band energies, 3 runs (24 atoms, 100 k-points, bands at 31 k-points, spin-polarised): 77 to 82 s each on 16 vCPUs (AMD EPYC), summing to 4.0 min.", "Together these used 4.0 vCPU-hours."]}}